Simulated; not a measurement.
{"property": "adsorption energy", "adsorbate": "Br", "adsorbate_name": "bromine atom", "adsorbate_formula": "Br", "surface": "bare NiSi(010), in the setting Pnma, whose b is the shortest axis", "series": ["Adsorption of single atoms on bare NiSi(010), in the setting Pnma, whose b is the shortest axis, changing the element", "Adsorption of Br on bare silicides and aluminides, changing the compound"], "definition": "The energy of the slab with one adsorbate, less those of the relaxed clean slab and the free adsorbate, so that a negative one means binding. It has no zero-point, thermal or spin–orbit term.", "method": "Plane-wave PAW DFT, with a dipole correction and Gaussian smearing of 0.2 eV, extrapolated to none. r²SCAN+rVV10 relaxed the slabs at a cutoff of 570 eV with a shifted 2×2 mesh, and their energies are single points with a shifted 3×3 mesh. rev-vdW-DF2, vdW-DF2 and RPBE each relaxed the lowest structure and its references again, with no search of its own (so a looser form may be lower in it) and with the slab scaled to its own lattice, at 510 eV (570 for vdW-DF2). The free adsorbate is in a box, at Γ with 0.01 eV of smearing. The DFT code's cutoffs are the middle of a smooth edge, and its single points have its search for lower electronic states. The slab's runs have no spin, and that with the adsorbate was tested for a magnetic state.", "slab": "The slab was cut from the bulk crystal, with 5 atomic layers. The lowest 2 are held at the bulk's places. Its cell has 40 Ni and 40 Si, and one adsorbate on one side, which is 0.89 per nm².", "search": "The learned potential PET-MAD with D3 and another learned potential proposed poses from 128 starts and 8 further moves. DFT took a few steps in 10 trials, and went on to relax 4. The search didn't look for reactions with the surface or for sites beneath it, which may lie lower. Starts were put in contact, so a barrier may lie between the gas and a structure here.", "known_errors": "This sort of face wasn't checked against measurements. On others r²SCAN+rVV10 mostly bound small adsorbates too strongly, with mean errors of 23% for atoms, radicals and CO on bare metals, 31% for other molecules there and 41% on bare conducting compounds. Against the RPA on its own structures, on Cu, Ru, Mo and TiN, r²SCAN+rVV10 bound molecules more strongly by 0.42 eV on average (44%, in 38 cases), and atoms and radicals by 0.45 eV (12%, in 17). rev-vdW-DF2 did so by 21% and 13%. In 70 random cases, two searches that were at least as thorough as this one differed by over 0.05 eV in five (by up to 1.2 eV, or about 50%), and in a sixth only one of them found a minimum with the molecule whole. So a lower structure is missed in a few per cent or more. In 25 cases, 1.3 to 2 times the area moved the energy by 0.02 eV on average (1%), and 0.19 at most. On ten metallic faces two more held layers moved CO's and O's energies by 0.06 eV on average (2%), and by 0.13 at most.", "notes": ["This five-layer slab takes a (1×2) distortion of up to 0.5 Å, which is calculated and not a measured one, and an adsorbate can change it.", "The energies here count from a higher, metastable form."], "doubts": ["Some of these results are doubtful; see the notes after them."], "adsorption_energy_eV": {"r²SCAN+rVV10": -3.41, "rev-vdW-DF2": -3.23, "vdW-DF2": -2.77, "RPBE": -2.87}, "the_same_from_half_of_Br2_eV": {"r²SCAN+rVV10": -2.24, "rev-vdW-DF2": -1.99, "vdW-DF2": -1.72, "RPBE": -1.75}, "in_r²SCAN+rVV10": {"geometry": {"about": "A bond here is a distance within 0.4 Å of the sum of two covalent radii, or 0.3 Å with H.", "binding": "It is bonded to 1 Si of the surface.", "bonds_to_the_surface": {"adsorbate Br to surface Si": {"ang": [2.27], "bond_index_ICOBI": [0.83]}}, "height_of_its_lowest_Br_over_the_outermost_Ni_and_Si_ang": 2.25, "largest_move_in_the_slab_but_for_H_ang": {"Si": 0.1}, "shortest_distance_to_its_periodic_images_ang": 10.18}, "parts_of_the_energy_eV": {"straining_the_slab": 0.05, "joining_the_two_in_those_shapes": -3.46}, "rVV10's_term_within_the_whole_eV": -0.16, "bader_charges_e": {"net_on_the_adsorbate's_atoms": -0.69, "at_its_closest_bonds_before_and_after": {"surface Si": [0.27, 0.77]}}, "work_function_clean_and_covered_eV": [4.81, 4.95], "moments_muB": {"free_adsorbate": 1.0, "clean_slab": 0.0, "slab_with_the_adsorbate": 0.0, "of_which_on_the_adsorbate_by_hirshfeld": 0.0}, "vibrations": {"about": "Harmonic and unscaled. The slab is fixed but for atoms bonded to the adsorbate (unless 6.5 or more times as heavy as their partner), so some modes are partly the slab's. The zero-point change is with all of it fixed. The adsorbed list has only modes with over 12% of their kinetic energy on the adsorbate. Modes against the surface are rough, and those under 100 cm⁻¹ aren't listed.", "adsorbed_per_cm": [416], "change_of_zero_point_energy_on_adsorption_eV": 0.02}, "other_relaxed_structures": [{"binding": "It is bonded to 1 Si of the surface. Within the slab 4 Ni–Si bonds formed.", "closest_bonds": ["adsorbate Br to surface Si, 2.27 Å"], "energy_from_the_same_zero_eV": -3.34}, {"binding": "It is bonded to 1 Ni and 1 Si of the surface. Within the slab 4 Ni–Si bonds opened and 1 Ni–Si and 1 Si–Si bonds formed.", "closest_bonds": ["adsorbate Br to surface Ni, 2.47 Å", "adsorbate Br to surface Si, 2.38 Å"], "energy_from_the_same_zero_eV": -3.04}], "structure": {"about": "In Å, from the slab's nearest atom, with z along the outward normal.", "cell_ang": [[10.179, 0.0, 0.0], [0.0, 11.095, 0.0], [0.0, 0.0, 24.0]], "adsorbate": ["Br 0.40 -0.72 2.11"], "nearest_atoms_of_the_slab": ["Si 0.00 0.00 0.00", "Si 2.55 -2.71 -0.14", "Ni -1.69 1.49 -0.13", "Ni 0.87 2.25 -0.22", "Ni 0.96 -1.62 -1.54", "Ni -1.57 -1.03 -1.46", "Ni 0.84 -4.13 -0.11", "Si 1.87 0.59 -1.52", "Si -2.53 -2.68 -0.09", "Ni 3.39 1.48 -0.13"]}}, "as_the_other_functionals_relaxed_it": {"rev-vdW-DF2": {"lattice_longer_by_percent": 0.9, "binding": "It is bonded to 1 Si of the surface. Within the slab 3 Ni–Si bonds formed.", "bond_from_its_Br_to_Si_ang": 2.29, "clean_slab's_largest_move_from_r²SCAN+rVV10's_scaled_one_ang": 0.5}, "vdW-DF2": {"lattice_longer_by_percent": 4.0, "bond_from_its_Br_to_Si_ang": 2.35, "clean_slab's_largest_move_from_r²SCAN+rVV10's_scaled_one_ang": 0.5}, "RPBE": {"lattice_longer_by_percent": 1.8, "bond_from_its_Br_to_Si_ang": 2.3}}, "orbital_levels_from_the_vacuum_eV": {"about": "An empty level within 1.2 eV of the vacuum is left out.", "r²SCAN+rVV10": {"free_adsorbate": {"highest_filled": -7.73, "lowest_empty": -6.78}}}, "notes_on_the_results": {"doubts": ["In rev-vdW-DF2 an atom of the slab far from the adsorbate moved by 0.5 Å, so that value may depend on the size of the cell, and compare two forms of the slab."]}, "runs_below": "They are those on the slab with its adsorbate, and any that ran out of memory. The references' had like inputs, and are left out with their warnings. The first steps were stopped after six on purpose, which the DFT code can call a failure.", "run_times": ["relaxations with a learned potential, and not DFT (81 atoms): 9 s on one shared H100.", "search for poses with the learned potential PET-MAD-S 1.6.0 and D3 (81 atoms): 394 s on 16 vCPUs (AMD EPYC).", "r²SCAN+rVV10 first steps from several poses in the DFT code, 3 runs (81 atoms): 396 to 1,028 s each on 8 vCPUs (AMD EPYC, Intel Xeon).", "r²SCAN+rVV10 relaxation (81 atoms): 414 s on 8 vCPUs (Intel Xeon).", "r²SCAN+rVV10 forces at displaced structures, for vibrations, in the DFT code (81 atoms): 666 s on 8 vCPUs (AMD EPYC).", "r²SCAN+rVV10 single point (81 atoms): 1,285 s on 16 vCPUs (Intel Xeon).", "r²SCAN+rVV10 single point, 2 runs (81 atoms): 343 to 389 s each on 8 vCPUs (AMD EPYC, Intel Xeon).", "rev-vdW-DF2 relaxation (81 atoms): 152 s on 8 vCPUs (Intel Xeon).", "rev-vdW-DF2 single point (81 atoms): 60 s on 8 vCPUs (AMD EPYC).", "vdW-DF2 relaxation (81 atoms): 287 s on 8 vCPUs (Intel Xeon).", "vdW-DF2 single point (81 atoms): 132 s on 8 vCPUs (Intel Xeon).", "RPBE relaxation (81 atoms): 404 s on 8 vCPUs (Intel Xeon).", "RPBE single point (81 atoms): 76 s on 8 vCPUs (AMD EPYC)."]}